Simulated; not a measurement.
{"formula": "Fr5HF4", "space_group": "I4/m", "property": "refractive index and optical absorption", "method": {"name": "r²SCAN+rVV10 by independent particles, moved to HSE06's gap, without excitons, local fields, phonons or spin–orbit coupling", "program": "dft", "known_error": "In our tests on 54 crystals with direct gaps over 1.2 eV, it missed the refractive index measured below the gap by 3% on average, while Abbe numbers were about a quarter too high, and absorption near the edge was often only half the measured."}, "notes": ["The onsets share the error of HSE06's gap. In our tests on 150 semiconductors to which it gave 1 to 4 eV, HSE06 missed the measured gap by 0.3 eV on average, and was up to about 1 eV too narrow in ionic ones.", "Coordinates of k are in the reciprocal axes of the conventional cell.", "The remaining notes are on the crystal's structure and ground state.", "Nearly all the compounds of Fr from which the hull is built are copies of like elements' compounds, so a missing competing phase is likelier than usual.", "The gap in r²SCAN+rVV10 is typically 20 to 30% too narrow, by our tests."], "structure": {"cell": {"a": 9.706, "c": 6.138}, "sites": [["Fr", "2a", 0, 0, 0], ["Fr", "8h", 0.194, 0.3966, 0], ["H", "2b", 0, 0, 0.5], ["F", "8h", 0.1031, 0.7004, 0]], "relaxed_in": "r²SCAN+rVV10", "starting_structure": "a guess, made by putting other elements into another crystal's structure, with its cell estimated from like compounds, by learned potentials and a fit to DFT's volumes"}, "values": {"refractive_index_at_long_wavelengths": 1.66, "electronic_permittivity": 2.76, "refractive_index_at_589_nm": 1.69, "refractive_index_at_589_nm_by_polarisation": {"across c": 1.68, "along c": 1.69}, "birefringence_at_long_wavelengths": 0.008, "birefringence_at_589_nm": 0.011, "abbe_number": 38, "onset_of_direct_absorption_at_1_per_μm_eV": 4.42, "onset_above_band_gap_eV": 0.54, "onset_of_direct_absorption_at_10_per_μm_eV": 4.8, "direct_absorption_at_589_nm_per_μm": 0, "efficiency_of_an_ideal_solar_cell_0.5_μm_thick_by_direct_absorption_percent": 0.0}, "ground_state": {"method": "r²SCAN+rVV10", "program": "dft", "energy_above_hull_meV_per_atom": 1, "magnetic_order": "none"}, "notes_on_the_results": {"notes": ["Every transition is moved up by 0.73 eV, which makes the least direct gap 4.42 eV, as in HSE06. The band gap in HSE06 is 3.87 eV, and without phonons nothing is absorbed between the two.", "The transition across r²SCAN+rVV10's least direct gap, at the zone-boundary point k = (0.5, 0, 0.5), is weak: its Kane energy 2|p|²/m is 0.63 eV, as a mean over polarisations (0.19 across c and 1.5 along c). The first transition at that point whose mean Kane energy is 1 eV or more lies 0.82 eV higher.", "The polarisations' onsets lie close together: their spread, from where one reaches 1 per μm to where all do, is 0.03 eV.", "Up to 11 eV, the mean ε₂, smoothed by 0.1 eV, has peaks of 1.3 at 5.0 eV, 1.8 at 7.9 eV and 1.5 at 9.6 eV.", "Spin–orbit coupling, which is left out, narrows the band gap by 0.05 eV, but hardly changes the least direct one."]}, "run_times": {"this_property": ["HSE06 single point with band energies (10 atoms, 3×3×3 k-mesh, bands at 4 k-points): 9 s on 16 vCPUs (AMD EPYC).", "r²SCAN+rVV10 single point with independent-particle optics, 2 runs (10 atoms, 81 k-points): 30 s (1 k-point for the optics, 26 empty bands) and 3.1 min (52 empty bands, k·p interpolation between the k-points) on 4 vCPUs (AMD EPYC).", "Together these used 17 vCPU-minutes."]}}